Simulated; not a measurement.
{"film": "amorphous In–Ga–Zn oxide (In:Ga:Zn = 5:1:3)", "defect": "one F in place of an O", "series": "F atoms in place of O in amorphous In–Ga–Zn oxide (In:Ga:Zn = 5:1:3), from site to site", "method": "Plane-wave PAW DFT in our DFT code, at the one k-point (¼, ¼, ¼) and at the film's own fixed lattice. r²SCAN found the structures, with the middle of a smooth cutoff at 330 eV in the searches and then at 540 eV. HSE06, DD-PBE0 and HISS are single points at those structures, at 510 eV. DD-PBE0 has 1/ε∞ = 0.255 of exact exchange, by the film's calculated ε∞, and HISS is a double range-separated hybrid. An even number of electrons was relaxed without spin, and then tested for a lower magnetic state in r²SCAN, but not in the hybrids. \"HSE06, relaxed\" is no single point, but has each structure converged again in HSE06. At each charge DFT relaxed starting structures about the site. Where a first round of those gave a form of the wanted sort, with an even number of electrons, a learned potential proposed more. The lowest form of that sort was taken, which needn't be the lowest in the cell. Where hops were searched, it then settled, step by step, into any lower minimum that it reaches with its charge kept, either over less than 0.2 eV or, if that minimum is no hop away, by a way no higher than its lowest hop. The film wasn't annealed about it. At +1 it's the ion F⁻ at the chosen O's site, or within 2.5 Å of it. At −1, r²SCAN searched for a form that traps two further electrons on metals, of which one lies within 4.2 Å of that site or of the ion. Where there is none, or the level (+1/−1) lies over the conduction edge, it's a shallow donor as far as this search shows, and any such trap is at most metastable. Its starts had the ion at or beside its site, so that form and level are for an ion that has had no time to diffuse away. Parting into a neutral vacancy and a distant ion is often lower, and is estimated apart, where both were calculated. That adds the vacancy's formation energy to that of the added ion that is its cell's lowest in r²SCAN, with no interaction or barrier. Charge 0 wasn't searched, since all three traps of one electron that we tested gave it to the band in a larger cell. A formation energy has the Fermi level at the same method's conduction edge, counts F from ½F₂ and O from ½O₂ at rest, and has Kumagai and Oba's correction for a charge's images. A level (q/q′) is the Fermi level at which those charges' lowest forms tie. Unless they say otherwise, levels are counted from the same method's conduction edge in the perfect cell, with its atoms at rest, so a positive one is in the band. The valence edge is that cell's highest filled level, and a level under it means that the holes would rather be in the band. Two charges' forms may lie at different places, and what is calculated from both then includes the energy of that move. The edges are from a 2×2×2 mesh through Γ. Electrons that spread over more than a quarter of the atoms are the band's, and give no value. Atoms' charges and spins, lengths and harmonic wavenumbers are r²SCAN's, the last with all but the defect's own atoms held. A free energy adds the ideal gases, those atoms' modes and an O₂'s spin states, less the chosen O's three modes for each O of the film that those atoms include or replace, and no other change in the film's vibrations or edges. To see whether the glass itself had relaxed, each of r²SCAN's forms was undone and relaxed, which can miss a gain. A form one hop away wasn't, and may include one. It's the end of a hop that was recorded, and others may end lower. In, Ga and Zn count as bonded to O, F or N within 2.65, 2.35 and 2.5 Å, and to Cl within 0.35 more. Two anions are bonded within 2.1 Å, or 2.3 with Cl. A metal's count of O leaves out an added O₂. Its bond to O is broken or made if it passes that length by 0.15 Å on both sides. Coordinates are in Å from the middle of the defect's anions, or from the O that has most of a lone hole, as are a form's distances to the chosen site and to other forms. The film's change leaves out any atom that is added or taken out, with its bonds.", "film's_making": "The film is modelled by 6 cubic, periodic and stoichiometric cells of 168 atoms, with no surface and no hydrogen of their own. A learned potential cooled each from a melt, at 10 K/ps from 1,900 to 700 K, at no pressure. 2 more of this film's cells were dropped for beginning to crystallise. r²SCAN relaxed the cells to zero pressure, though a cube keeps a shear stress of about 1 GPa, and aged them: it put a vacancy (neutral, and +2) or a proton at each O, or a hydride beside each metal atom, relaxed, undid that and relaxed again, and kept any form that was over 0.04 eV lower with no O–O or metal–metal bond. A wider search can still find lower ones. A sputtered or ALD film isn't made so, and its structure may differ.", "known_errors": "At 30 sites of ten such defects in three compositions, r²SCAN's search was repeated with up to twice the starts and other random shakes. Of their 55 forms, 51 kept their energy within 0.05 eV. The other four differed by 0.3 to 0.5 eV (20 to 35% of r²SCAN's mean gap), two each way, so a search can miss a lower form. The two that fell were among the five traps beside F or Cl, so the level (+1/−1) may well be too high, there by 0.15 eV. In cells four times as large, relaxed again in r²SCAN at the lower cutoff and with no new search, 55 formation energies moved by 0.13 eV, and 39 levels by 0.12 (root mean squares; both about 9% of that gap). Those of charged added O, of two holes and of two trapped electrons moved by up to 0.5. At the same structures, 16 r²SCAN levels differed in VASP by 0.04 eV, and 47 formation energies by 0.08 (root mean squares; 3 and 6% of that gap). From each method's conduction edge, 27 two-electron levels of added O, and of N, F or Cl in an O's place, lay on average 0.60 eV higher in r²SCAN than in the RPA with G₀W₀'s edge, and 0.42 higher in HSE06 (20 and 14% of G₀W₀'s gap). DD-PBE0's and HISS's differed from the RPA's by 2 and 4% of it (root mean squares).", "lab_check": "No energy or level of this defect in an amorphous film was compared with a measurement, so those and their trends with composition are unchecked. In crystals, the enthalpies of making ZnF₂ and GaF₃ from their metals' oxides and F₂, with O₂ given off, were compared with measured ones, at 298 K and with r²SCAN's harmonic modes. HSE06's were 2.5% off (0.05 eV for each F; a root mean square), within our bar of 0.2 eV, r²SCAN's and DD-PBE0's 3%, and HISS's 6%. In crystalline In₂O₃ and ZnO, r²SCAN's search found no form that traps further electrons. That agrees with measured films of In₂O₃ and (Mg,Zn)O, in which F is a shallow donor, though most of their F gives no carrier. HSE06's gap of amorphous InGaZnO₄ is 21% under measured ones, and DD-PBE0's and HISS's are 8 to 9% over.", "cell": {"atoms": "In40 Ga8 Zn24 O96", "side_Å": 12.89, "film's_density_g/cm³": 6.31}, "site": "cell 6, site 143 (In2Zn2), an O that was chosen at random, apart from its cell's others", "that_O_in_the_perfect_film": {"its_metals_(and_how_many_O_each_has)": "Zn at 1.99 Å (4 O), In at 2.08 Å (5 O), Zn at 2.12 Å (5 O), In at 2.19 Å (5 O)", "Bader_charge_e": -1.27, "electron's_potential_energy_over_the_mean_at_O_eV": -0.25, "atoms_within_3.5_Å_of_it_xyz": "O 0.00 0.00 0.00; Zn -0.17 -0.33 -1.96; In -0.02 1.76 1.10; Zn -2.06 -0.51 0.13; In 0.69 -1.65 1.28; O -1.44 -1.59 1.68; O -1.59 -1.75 -1.71; O -2.68 1.38 0.18; O 2.95 -0.79 -0.59; O 0.80 -3.05 -0.29; O -0.70 1.32 -2.81; O -1.17 1.11 2.80; O 1.25 -1.63 -2.58; O 1.51 1.67 2.51; O 0.71 3.31 -0.30"}, "cell's_gap_eV": {"r²SCAN": 1.07, "HSE06": 2.14, "DD-PBE0": 2.88, "HISS": 3.07, "HSE06, relaxed": 2.16}, "calculated_static_permittivity_in_the_correction": 14.3, "charges": [{"charge": "+1", "starting_structures": "26", "it_is": "a fluoride ion", "its_anions": [{"atom": "F", "its_metals_(and_how_many_O_each_has)": "Zn at 1.99 Å (3 O), In at 2.14 Å (6 O)", "Bader_charge_e": -0.79}], "from_the_chosen_site_Å": 0.94, "film's_change": {"furthest_move": "O by 1.15 Å", "move_over_0.5_Å": "5 O and 2 Zn", "bonds_broken": "2 In–O and 4 Zn–O", "bonds_made": "5 In–O and 5 Zn–O"}, "atoms_within_3.5_Å_xyz": "F 0.00 0.00 0.00; Zn -0.82 -0.89 -1.58; In -0.79 1.05 1.68; O -1.29 -1.26 2.02; Zn -0.14 2.27 -1.51; O 0.29 2.71 0.37; O -1.26 0.86 -2.33; O 2.48 -1.36 0.00; O -2.84 0.73 0.61; O 1.83 1.62 -1.77; O 0.64 -2.22 -1.95; Zn -2.70 -1.28 0.71; In 2.50 -0.38 -1.80; O -2.14 -2.25 -1.00; O 0.89 1.04 3.05; In 0.33 -2.47 2.25; In 2.33 2.58 0.16", "its_own_atoms'_wavenumbers_cm⁻¹": [403, 249, 200], "formation_energy_eV": {"r²SCAN": -1.42, "HSE06": -1.21, "DD-PBE0": -0.9, "HISS": -0.86, "HSE06, relaxed": -1.17}, "of_which_the_images'_correction_in_r²SCAN_eV": 0.08, "to_add_for_a_free_energy_eV": {"against": "1 bar of F₂ and 0.2 bar of O₂"}}, {"charge": "−1", "starting_structures": "46, of which 34 shared their charge with a band, or had no bond to hold it", "it_is": "a fluoride ion, with two electrons trapped near it", "its_anions": [{"atom": "F", "its_metals_(and_how_many_O_each_has)": "Zn at 2.19 Å (4 O), Zn at 2.20 Å (3 O), In at 2.25 Å (3 O), In at 2.42 Å (5 O)", "Bader_charge_e": -0.81}], "trapped_electrons": {"of_the_highest_filled_level": "In with 3 O has 21% (and gains 0.62 e), In with 5 O has 9% (and gains 0.26 e)", "closest_of_those_metals": "In–In at 2.99 Å, against 3.56 in the perfect film"}, "from_the_chosen_site_Å": 0.17, "film's_change": {"furthest_move": "O by 1.55 Å", "move_over_0.5_Å": "4 O", "bonds_broken": "3 In–O", "bonds_made": "3 In–O and 1 Zn–O"}, "atoms_within_3.5_Å_xyz": "F 0.00 0.00 0.00; Zn -2.15 -0.37 0.19; Zn -0.36 -0.28 -2.15; In 0.35 1.95 1.08; In 0.63 -1.64 1.67; O -1.48 -1.38 1.74; O -1.64 -1.66 -1.61; O 0.74 -2.83 -0.10; O 2.90 -0.55 -0.52; O -2.68 1.51 0.18; O 1.15 -1.51 -2.48; O -1.02 1.29 2.73; O -0.82 1.45 -2.77", "its_own_atoms'_wavenumbers_cm⁻¹": [278, 250, 179], "trapped_electrons'_Kohn–Sham_level_from_the_conduction_edge_eV": {"r²SCAN": 0.19, "HSE06": -0.18, "DD-PBE0": -0.82, "HISS": -0.5, "HSE06, relaxed": -0.46}, "formation_energy_eV": {"r²SCAN": 0.52, "HSE06": 0.57, "DD-PBE0": 0.28, "HISS": 0.57, "HSE06, relaxed": 0.47}, "of_which_the_images'_correction_in_r²SCAN_eV": 0.07, "to_add_for_a_free_energy_eV": {"against": "1 bar of F₂ and 0.2 bar of O₂", "100 °C": -0.08}}], "between_the_charges'_forms_in_r²SCAN_Å": {"+1 and −1": 1.0}, "levels_from_the_conduction_edge_eV": {"(+1/−1)": {"r²SCAN": 0.97, "HSE06": 0.89, "DD-PBE0": 0.59, "HISS": 0.72, "HSE06, relaxed": 0.82}}, "stablest_of_these_charges_at_the_conduction_edge,_before_any_hop": {"r²SCAN": "+1", "HSE06": "+1", "DD-PBE0": "+1", "HISS": "+1", "HSE06, relaxed": "+1"}, "those_methods_agree_on_it": true, "notes": ["At charge +1, this is the form into which it settled while its hops were searched, 0.16 eV under the first search's lowest in r²SCAN. ", "At charge −1, in r²SCAN and HSE06, the highest filled level lies over the conduction edge or within 0.3 eV of it, so in a larger cell the band may take its electrons.", "In r²SCAN, HSE06, DD-PBE0, HISS and relaxed HSE06 it's a shallow donor here, unless the ion can leave its site behind, and this form at −1 is at most metastable."], "note_on_the_runs": "A run of rough relaxations has up to four, with the time of all and the steps of the longest.", "run_times": ["rough r²SCAN relaxations of a search, in our DFT code, 37 runs (168 atoms): 85 to 2,412 s each on 4 vCPUs (AMD EPYC, AMD EPYC 9755, Intel Xeon).", "relaxations with a learned potential, and not DFT (168 atoms): 7 s on one shared H100.", "r²SCAN relaxation and single point, in our DFT code, 7 runs (168 atoms): 153 to 805 s each on 8 vCPUs (AMD EPYC, AMD EPYC 9755, Intel Xeon).", "single points in HSE06, DD-PBE0, HISS, with the search for lower states, in our DFT code, 3 runs (168 atoms): 39 to 66 s each on one H100.", "HSE06 relaxation and single point, in our DFT code, 3 runs (168 atoms): 28 to 37 s each on one H100.", "r²SCAN force constants by finite differences, in our DFT code, 4 runs (168 atoms): 195 to 310 s each on 8 vCPUs (AMD EPYC, AMD EPYC 9755).", "the molecule F₂ in each method, with its modes, in our DFT code (2 atoms): 210 s on 8 vCPUs (AMD EPYC 9755).", "the molecule O₂ in each method, in our DFT code (2 atoms): 43 s on one H200.", "rough r²SCAN relaxations of a search, in our DFT code (168 atoms): 57 s on 8 vCPUs (AMD EPYC).", "single points in HSE06, DD-PBE0, HISS, with the search for lower states, in our DFT code (168 atoms): 61 s on one H200.", "HSE06 relaxation and single point, in our DFT code (168 atoms): 23 s on one H200.", "single points in r²SCAN, HSE06, DD-PBE0, HISS, with the search for lower states, in our DFT code (168 atoms): 125 s on one H200.", "single points in HSE06, with the search for lower states, in our DFT code (168 atoms): 42 s on one H200."]}